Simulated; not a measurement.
{"formula": "CdMnH2F8", "space_group": "C2/m", "property": "effective masses", "method": {"name": "r²SCAN+U+rVV10 without spin–orbit coupling or phonons, as the bare bands' conductivity masses, averaged over each edge's carriers at 300 K", "program": "The DFT code and BoltzTraP2 26.3.1"}, "notes": ["A carrier's mass is the harmonic mean over directions.", "The distance to the next band is the least at one k-point, among the states within 0.1 eV of the edge.", "A density-of-states mass is that of one band with both spins which would hold as many carriers.", "The moments are held in their order, which a real crystal may have lost at 300 K. Another order, even of nearly the same energy, can halve or double a heavy mass.", "Values are capped at 50 mₑ. A heavier mass is only rough, and the interpolation's noise can make it far too light.", "These masses can depend strongly on the U, and with the same U two codes differed by a quarter in one of our tests. Real carriers in such a crystal may hop as small polarons, which are left out.", "Coordinates of k are in the reciprocal axes of the conventional cell.", "The remaining notes are on the crystal's structure and ground state.", "In our tests on five chlorides and bromides, the gap in r²SCAN with a U was up to 1.5 eV too narrow. We have tested no fluoride, whose gap may be several eV too narrow.", "r²SCAN+U+rVV10 can choose the wrong magnetic order, or give one to a crystal that really has none."], "caution": "Some of these results are doubtful; see the notes after them.", "structure": {"cell": {"a": 7.986, "b": 5.511, "c": 6.376, "beta": 94.32}, "sites": [["Cd", "2a", 0, 0, 0], ["Mn", "2c", 0, 0, 0.5], ["H", "4i", 0.2767, 0, 0.7724], ["F", "4i", 0.2252, 0, 0.5496], ["F", "4i", 0.2793, 0, 0.9278], ["F", "8j", 0.0121, 0.2243, 0.2926]], "relaxed_in": "r²SCAN+U+rVV10 (U = 1.7 eV on Mn)", "starting_structure": "a calculated one from the Alexandria database"}, "values": {"electron_mass_mₑ": 5.5, "electron_masses_by_direction_mₑ": {"along c": 3.2, "along b": 4.2, "normal to the bc plane": "over 50"}, "electron_density_of_states_mass_mₑ": 6.4, "effective_density_of_conduction_states_at_300_K_per_cm3": 4e+20, "conduction_bottom_at": "zone-boundary point k = (0.5, 0.5, −0.5)", "distance_to_the_next_conduction_band_of_its_spin_eV": 0.23, "distance_to_the_conduction_bottom_of_the_other_spin_eV": 0.61, "hole_mass_mₑ": 4.8, "hole_masses_by_direction_mₑ": {"along a": 3.1, "along b": 3.3, "normal to the ab plane": "over 50"}, "hole_density_of_states_mass_mₑ": 4.0, "effective_density_of_valence_states_at_300_K_per_cm3": 2e+20, "valence_top_at": "zone-boundary point k = (1, 0, 0)", "distance_to_the_next_valence_band_of_its_spin_eV": 0.42, "distance_to_the_valence_top_of_the_other_spin_eV": 0.4}, "ground_state": {"method": "r²SCAN+U+rVV10", "program": "dft", "energy_above_hull_meV_per_atom": 60, "magnetic_order": "ferromagnetic", "kind_of_order_is_decided_in_this_method": false}, "notes_on_the_results": {"notes": ["Electrons, whose edge lies at the zone-boundary point k = (0.5, 0.5, −0.5): 3.25 mₑ along c, 4.20 along b and 350 normal to the bc plane, with a harmonic mean of 5.47. Their density-of-states mass, that of one band with both spins which would hold as many carriers as all their valleys do, is 6.35 mₑ. At the edge's own wavevector, the next band of its spin lies 0.41 eV higher. Among the states within 0.1 eV of the edge, that vertical distance falls to about 0.23 eV. The other spin's edge lies about 0.61 eV higher.", "Holes, whose edge lies at the zone-boundary point k = (1, 0, 0): 3.07 mₑ along a, 3.33 along b and 190 normal to the ab plane, with a harmonic mean of 4.75. Their density-of-states mass, that of one band with both spins which would hold as many carriers as all their valleys do, is 3.98 mₑ. At the edge's own wavevector, the next band of its spin lies 0.53 eV lower. Among the states within 0.1 eV of the edge, that vertical distance falls to about 0.42 eV. The other spin's edge lies about 0.40 eV lower.", "The remaining notes are on the crystal's structure and ground state.", "The magnetic order is undecided, since the lowest states are too close to rank with confidence.", "The gap depends on the order: in r²SCAN+U+rVV10 and on the same k-points, another state, with opposed spins and no net moment, has a gap that is 0.27 eV wider."], "on_the_method": {"known_error": "We have no test on magnets or on bands as narrow as its electrons' and holes', whose masses depend strongly on the functional and the U, and whose real carriers often hop as small polarons."}}, "run_times": {"this_property": ["r²SCAN+U+rVV10 single point with band energies, 4 runs (12 atoms, 288 k-points, spin-polarised): from 18 s (bands at 320 k-points) to 27 s (bands at 292 k-points) on 16 vCPUs, summing to 92 s.", "BoltzTraP2, band interpolation and Boltzmann transport (12 atoms, 6 bands, 367 irreducible k-points): 9 s on 4 vCPUs (Intel Xeon).", "Together these used 25 vCPU-minutes."]}}